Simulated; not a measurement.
{"formula": "Ca2InOsO6", "space_group": "P2_1/c", "property": "surface energy and band edges", "of": {"face": "(0 1 1)", "termination": "half a plane of In, with O at 0.71 Å beneath it as cut"}, "method": {"name": "r²SCAN on a slab", "program": "dft"}, "notes": ["The cut leaves half of one plane on each side, and a face that ends in a whole plane can have very different values.", "The cut breaks 15.1 Ca–O (2.35 to 2.81 Å) and 11.3 In–O (2.15 to 2.17 Å) bonds per nm², for the two new faces together.", "The slab is bare and stoichiometric. A learned potential (PET-OMat) chose its cut and starting positions, from which r²SCAN relaxed it, with its middle held.", "The values leave out spin–orbit coupling.", "The remaining notes are on the crystal's structure and ground state.", "With spin–orbit coupling a gap in r²SCAN is usually too narrow, so it needn't be nearer the real one than the gap without.", "The magnetic orders were compared without spin–orbit coupling, which is strong on Os, and can change which is lowest.", "r²SCAN can choose the wrong magnetic order, or give one to a crystal that really has none."], "caution": "Some of these results are doubtful; see the notes after them.", "structure": {"cell": {"a": 5.476, "b": 5.691, "c": 9.564, "beta": 124.81}, "sites": [["Ca", "4e", 0.2646, 0.0584, 0.7487], ["In", "2a", 0, 0, 0], ["Os", "2d", 0.5, 0, 0.5], ["O", "4e", 0.1559, 0.0402, 0.2623], ["O", "4e", 0.2607, 0.6887, 0.0523], ["O", "4e", 0.376, 0.2128, 0.0588]], "relaxed_in": "r²SCAN", "starting_structure": "a calculated one from the Materials Project", "slab": {"atoms": 200, "thickness_A": 23.0, "surface_cell": {"a": 10.95, "b": 11.13, "gamma": 119.4}}}, "values": {"surface_energy_J_per_m2": null, "ionisation_energy_eV": null, "electron_affinity_eV": null}, "ground_state": {"method": "r²SCAN", "program": "dft", "energy_above_hull_meV_per_atom": 0, "magnetic_order": "antiferromagnetic"}, "notes_on_the_results": {"notes": ["The slab, or the cell that it's set against, may not have kept the crystal's state of spins and orbitals, since the slab has under a quarter of that cell's gap. So its figures are unreliable, and none is given as a value.", "The remaining notes are on the crystal's structure and ground state.", "The ground state's band edges weren't searched for again with spin–orbit coupling, so its gap with that may be too wide.", "Without a U, the gap in r²SCAN of a compound with moments on an open d shell can be several times too narrow."], "on_the_method": {"known_error": "None applies, since it gives no value."}}, "run_times": {"this_property": ["The learned potential PET-OMat, first guess at the structure, which DFT may not use (40 atoms): 10 s on 4 vCPUs (AMD EPYC).", "The learned potential PET-OMat, screening and relaxations of candidate slabs, 4 runs: from 2.5 min (at most 96 atoms, 1 face) to 14 min (at most 200 atoms, 8 faces) on 16 vCPUs (AMD EPYC), summing to 27 min.", "r²SCAN single point, 17 runs (spin-polarised): from 17 s (40 atoms, 24 k-points) to 13 min (200 atoms, 9 k-points, cell with vacuum) on 16 vCPUs (AMD EPYC), summing to 60 min.", "r²SCAN single point, 2 runs (200 atoms, spin-polarised, cell with vacuum): 9.3 min (9 k-points) and 28 min (25 k-points) on 32 vCPUs.", "r²SCAN relaxation in a fixed cell, 8 runs (spin-polarised, cell with vacuum): from 2.3 min (80 atoms, 6 k-points, 7 steps) to 18 min (200 atoms, 6 k-points, 8 steps) on 16 vCPUs (AMD EPYC), summing to 68 min.", "r²SCAN single point (40 atoms, 72 k-points, spin-polarised): 1.9 min on 4 vCPUs (Intel Xeon 6975P-C).", "r²SCAN single point (40 atoms, 72 k-points, spin-polarised): 4 s on one H100 GPU.", "r²SCAN single point with band energies, 4 runs (spin-polarised): from 15 s (40 atoms, 16 k-points, bands at 1 k-point) to 23 min (200 atoms, 9 k-points, bands at 14 k-points, cell with vacuum) on 16 vCPUs (AMD EPYC), summing to 44 min.", "r²SCAN single point with band energies (200 atoms, 9 k-points, bands at 14 k-points, spin-polarised, cell with vacuum): 14 min on 32 vCPUs (AMD EPYC).", "HSE06 single point (40 atoms, 16 k-points, spin-polarised): 57 s on 32 vCPUs (Intel Xeon).", "HSE06 single point, 4 runs (spin-polarised, cell with vacuum): from 9.8 min (80 atoms, 9 k-points) to 22 min (120 atoms, 4 k-points) on 16 vCPUs (AMD EPYC), summing to 64 min.", "Together these used 98 vCPU-hours and 4 s of an H100.", "These runs were for 4 cuts of its faces together."]}}